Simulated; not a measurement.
{"formula": "Sr5Zn2Sn5", "space_group": "C2/m", "property": "orbital make-up of the electronic states", "method": {"name": "r²SCAN, with Löwdin's projections of the states", "program": "our DFT code", "known_error": "In our tests on 61 crystals, our DFT code and VASP agreed within 0.05 eV on a centre and 1 point on a share nine times in ten, but another choice of orbitals often changes a share by 10 to 60% of itself, and typically moves a centre by 0.1 eV, or by 0.3 for an early metal's d and 0.7 for a metal's p."}, "notes": ["Our DFT code projects the states on free atoms' orbitals, made orthogonal by Löwdin's method, and our own script averages over energy, so counts and shares are approximate.", "A shell's centre is the mean energy of the middle 80% of its filled states, over all its element's atoms, and its marks are the means around their 10% and 90% points. Its count includes its share of the bonds, so a formally empty shell has one too.", "In our tests against measurement (in arXiv:1505.05245 and arXiv:2007.11150), r²SCAN put the d states of Zn and Cd 1.6 to 3.2 eV too high.", "Energies are from the Fermi level, and states are counted down to −17 eV. A shell may have gaps between its marks, so its centre is a mean and needn't be a level. Weight in a distant band can pull a mark far out, and the centre too.", "Densities of states are of both spins, and are converged to about 5%, except beside narrow peaks and in dips. Those at the Fermi level are averaged over about 0.1 eV, so beside a steep edge they take in its tail.", "The rest of the states lies in shells that aren't named, such as most elements' outer s, or in no orbital, as between the atoms. Most metals' empty p shells aren't projected on, so their neighbours' counts and shares take in part of that weight.", "The empty d shell of Sr is projected on for the shares, and not for the counts.", "The d shell of Sr is wide enough to take in part of the neighbours' states, so its weight at the Fermi level can be too high.", "These states are calculated without spin–orbit coupling, which would split Sn 5p."], "structure": {"cell": {"a": 17.185, "b": 4.553, "c": 12.935, "beta": 131.01}, "sites": [["Sr", "2a", 0, 0, 0], ["Sr", "4i", 0.1122, 0, 0.4267], ["Sr", "4i", 0.2011, 0, 0.824], ["Zn", "4i", 0.36, 0, 0.7401], ["Sn", "2d", 0, 0.5, 0.5], ["Sn", "4i", 0.2439, 0, 0.313], ["Sn", "4i", 0.4453, 0, 0.1633]], "relaxed_in": "r²SCAN", "starting_structure": "a calculated one from the Alexandria database"}, "values": {"filled_shells": {"Zn 3d": {"electrons_per_atom": 10.0, "centre_eV": -7.42, "lower_mark_eV": -7.7, "upper_mark_eV": -7.0}, "Sn 5s": {"electrons_per_atom": 1.7, "centre_eV": -6.89, "lower_mark_eV": -8.2, "upper_mark_eV": -3.7}, "Sn 5p": {"electrons_per_atom": 3.7, "centre_eV": -1.47, "lower_mark_eV": -3.8, "upper_mark_eV": -0.4}}, "states_at_the_fermi_level_per_eV_per_atom": 0.36, "mean_states_per_eV_per_atom_in_ranges_from_the_fermi_level": {"−1.5 to 0 eV": 0.71, "−0.3 to 0 eV": 0.53, "0 to 0.3 eV": 0.29, "0 to 1.5 eV": 0.41}, "shares_at_the_fermi_level_percent": {"Sn 5p": 63, "Sr 4d": 28, "Sn 5s": 4, "the rest": 5}, "states_at_the_fermi_level_per_eV_per_atom_of_its_element": {"Sr 4d": 0.24, "Zn 3d": 0.01, "Sn 5s": 0.035, "Sn 5p": 0.53}}, "ground_state": {"method": "r²SCAN", "program": "our DFT code", "energy_above_hull_meV_per_atom": 107, "magnetic_order": "none"}, "notes_on_the_results": {"notes": ["Within 1.5 eV of the Fermi level the density of states, per eV and atom and averaged over about 0.1 eV, is highest (0.85) at −0.55 eV. It stays above half of that from −2.18 to −0.03 eV, which reaches beyond those 1.5 eV. Within 1.5 eV of the Fermi level it is lowest (0.28) at +0.15 eV."]}, "run_times": {"this_property": ["Our DFT code, r²SCAN single point with density of states, 2 runs (12 atoms, 8×8×8 k-mesh, 15×15×15 k-mesh for the density of states): 3.4 to 3.5 min each on 16 vCPUs (AMD EPYC).", "Of these, the runs added for the analysis of the shells (methods run: r²SCAN) used 56 vCPU-minutes.", "Of these, the runs added for the analysis of the Fermi level (methods run: r²SCAN) used 54 vCPU-minutes.", "A calculation may also rest on runs that weren't added for it."]}}